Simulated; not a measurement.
{"formula": "Ca4Au3In", "space_group": "Pmmm", "property": "Bader charges", "method": {"name": "r²SCAN, with Bader's analysis of the density", "program": "our DFT code", "known_error": "In our tests on over 100 crystals, our DFT code's and VASP's mean charges of an element differed by 0.01 e in the median, and by about 0.3 e at most, in perchlorates, where our DFT code's match a calculation with all the electrons."}, "notes": ["Sites are numbered by element in the order of the structure's list, and are given only where an element's atoms differ by 0.05 e or more.", "A Bader charge is not an oxidation state: in a salt it's usually smaller, and in an alloy it also counts how the atoms share the space.", "Our own script averages the atoms' charges, and gives any maximum of the density on a bond between two like atoms of a non-metal or metalloid to those atoms.", "Electrons between the atoms, as in an electride, count as an atom's unless the density has a maximum there.", "The values leave out spin–orbit coupling."], "structure": {"cell": {"a": 3.645, "b": 5.221, "c": 10.341}, "sites": [["Ca", "1a", 0, 0, 0], ["Ca", "1c", 0, 0, 0.5], ["Ca", "2r", 0, 0.5, 0.2381], ["Au", "1f", 0.5, 0.5, 0], ["Au", "2s", 0.5, 0, 0.2543], ["In", "1h", 0.5, 0.5, 0.5]], "relaxed_in": "r²SCAN", "starting_structure": "a calculated one from the Alexandria database"}, "values": {"mean_charges_e": {"Ca": 1.37, "Au": -1.43, "In": -1.18}, "charges_of_unlike_sites_e": {"Ca1": 1.4, "Ca2": 1.34, "Ca3": 1.37}, "mean_basin_volumes_Å3": {"Ca": 14.2, "Au": 34.7, "In": 35.9}}, "ground_state": {"method": "r²SCAN", "program": "our DFT code", "energy_above_hull_meV_per_atom": 48, "magnetic_order": "none"}, "run_times": {"this_property": ["Our DFT code, r²SCAN single point with Bader charges (8 atoms, 448 k-points): 28 s on 4 vCPUs (AMD EPYC)."]}}